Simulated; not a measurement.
{"property": "XPS core-level shifts at a defect", "host": "β-Ga₂O₃", "formula": "Ga2O3", "space_group": "C2/m", "defect": "Si on a site of Ga next to an interstitial O", "symbol": "Si_Ga–O_i(-1)", "charge": -1, "series": ["Core-level shifts of Si in β-Ga₂O₃", "Core-level shifts of the host's atoms around a guest on a site of Ga next to an interstitial O in β-Ga₂O₃"], "method": "Every value is calculated by DFT, and not measured, in the plane-wave PAW program VASP 6.6.1. The cell has 170 sites, on a lattice from r²SCAN in our DFT code, with one mean-value k-point, a cutoff of 410 eV, a finer grid for the density than usual and the PAW files Ga_d_GW, O and Si_GW. The start is the lowest state of this charge in an earlier search of many sites, shapes and spins, in r²SCAN and HSE06. Its relaxation is in the meta-GGA r²SCAN, as a closed shell. That state's bonds, charges and core levels are used to choose at most three atoms, within 5.5 Å of the defect. On that structure, r²SCAN, the screened hybrid HSE06 and the GGA PBEsol give each one's binding energy as the difference of two total energies (ΔSCF), without and with a whole core hole. Its electron leaves the cell, the valence electrons relax, and the atoms and the other core electrons are held. The hole has no spin, and there is no spin–orbit coupling. Such an energy holds a constant of the PAW file, so only its shift is given, from a reference in the same supercell. Our own code aligns each cell with the perfect one by its far atoms' core levels, and takes out the potential of a charged defect's images, as Kumagai and Oba's point charges (Phys. Rev. B 89, 195205) in the crystal's calculated static permittivity. Bader charges are from critic2, with the smooth valence density summed in the whole density's basins, so they can differ from all-electron ones. The warm-ups start from neutral atoms' density, which in a charged cell draws a harmless warning from VASP's mixer (BRMIX).", "definitions": "A positive shift is to a higher binding energy. It's that between two peaks of one sample, with one Fermi level, in the limit of few defects. A defect that moves the Fermi level also moves all the peaks together, which isn't counted. A charged defect's own potential is counted, with no screening by free carriers or by a nearby defect of the other sign. The initial-state part is from the Kohn–Sham core level in the ground state, and the screening part is the rest, which is negative where the electrons screen the hole better than at the reference. The final state is the one that an SCF with a closed shell reached, and there are no satellites, widths or intensities. Few atoms lie beside a dilute defect, so a shift doesn't show that its peak could be seen. A small v is a vacancy.", "lab_check": "This method missed its lab check, whose mark was a mean miss of 25%. On 36 shifts of a host's atom with one or two known bonds changed, r²SCAN's mean miss was 0.63 eV, or 56% of the measured shifts' mean size (59% in HSE06 and 52% in PBEsol). Of the 34 that were measured at 0.3 eV or more, it gave 33 the right sign and 1 almost no shift, but it gave the smaller shift of Si–H in silicon the wrong sign. All are lines of O, C, Si, Ge or As, so no metal's line was checked, and none was measured at a lone defect in a bulk crystal. They are of the same bond at a surface, at an interface or in a film, where its strain, screening and charge differ. Our shift was too large in 13 of the 14 where our defect was charged (mostly O–H), and too small in 15 of the 22 where it was neutral. On 6 shifts between two forms of a guest, mostly in heavily doped or implanted samples, r²SCAN's mean miss was 2.55 eV (89%), with every sign right. Most of that miss is from two shifts in SiO₂ between forms of opposite charge, which it made about 2.5 times too large.", "known_error": "In our tests in r²SCAN, a cell about twice as large moved 35 shifts at 16 charged defects by a mean 0.02 eV (1.5% of their mean size) and at most 0.08, and 12 shifts at 6 neutral ones by a mean 0.04 eV (6%) and at most 0.15, at a deep defect in silicon. A cutoff of 600 eV with harder PAW files for the light elements moved 20 shifts by a mean 0.01 eV (0.7%). Like atoms' core levels in the perfect cells differ by up to 0.04 eV, and mostly by under 0.01, so a shift of under 0.1 eV means little. Searching 61 defects again, with three times the random moves, found a lower state at 7 of their 183 stable charges (4%).", "notes": ["In our tests on a few gas molecules, the frozen core of this PAW file for Si made Si 2p shifts about 10% larger than all-electron ΔSCF's in PySCF with bonds to F or Cl, and about 20% with bonds to O."], "lines": [{"line": "Si 2p", "atom": "Si2", "which": "the defect's own Si", "neighbours_in_r²SCAN": "5 O at 1.70 to 1.78 Å", "Bader_charge_in_r²SCAN_e": 3.22, "against": "the line of Si_Ga(+1) in the same crystal", "shift_eV": {"r²SCAN": -1.08, "HSE06": -1.11, "PBEsol": -1.05}, "agreement_between_methods": "The three methods agree on the sign. They span 0.06 eV, or 6% of their mean size.", "parts_in_r²SCAN_eV": {"initial_state": -0.93, "screening": -0.15}, "alignment_and_images_included_in_r²SCAN_eV": -0.54, "reference_sites_in_r²SCAN": [{"neighbours": "4 O at 1.65 to 1.66 Å", "Bader_charge_e": 3.2}]}, {"line": "O 1s", "atom": "O1", "which": "part of the defect itself, on no site of O's own or sharing one", "neighbours_in_r²SCAN": "1 Si at 1.70 Å, 2 Ga at 1.90 to 2.02 Å and 1 O at 2.22 Å", "Bader_charge_in_r²SCAN_e": -1.45, "against": "the mean line of O's sites in the perfect crystal", "shift_eV": {"r²SCAN": -1.86, "HSE06": -1.87, "PBEsol": -1.76}, "agreement_between_methods": "The three methods agree on the sign. They span 0.11 eV, or 6% of their mean size.", "parts_in_r²SCAN_eV": {"initial_state": -2.17, "screening": 0.31}, "alignment_and_images_included_in_r²SCAN_eV": -0.24, "reference_sites_in_r²SCAN": [{"share": 0.33, "neighbours": "4 Ga at 1.87 to 2.08 Å", "Bader_charge_e": -1.31, "shift_from_the_mean_eV": 0.1}, {"share": 0.33, "neighbours": "3 Ga at 1.84 to 1.94 Å", "Bader_charge_e": -1.3, "shift_from_the_mean_eV": 0.12}, {"share": 0.33, "neighbours": "3 Ga at 1.84 to 1.94 Å", "Bader_charge_e": -1.3, "shift_from_the_mean_eV": -0.22}]}, {"line": "Ga 2p", "atom": "Ga7", "which": "the Ga whose bonds the defect changes most, or one of several such, which is on or near a site of its own, 1.9 Å from the nearest part of the defect", "neighbours_in_r²SCAN": "5 O at 1.87 to 1.99 Å", "Bader_charge_in_r²SCAN_e": 1.95, "against": "the line of Ga on the same kind of site in the perfect crystal", "shift_eV": {"r²SCAN": -0.7, "HSE06": -0.71, "PBEsol": -0.7}, "shift_from_the_mean_line_of_all_its_sites_eV": {"r²SCAN": -0.66, "HSE06": -0.66, "PBEsol": -0.64}, "agreement_between_methods": "The three methods agree on the sign. They span 0.01 eV, or 1% of their mean size.", "parts_in_r²SCAN_eV": {"initial_state": -0.73, "screening": 0.03}, "alignment_and_images_included_in_r²SCAN_eV": -0.23, "reference_sites_in_r²SCAN": [{"is_this_atom's": true, "share": 0.5, "neighbours": "4 O at 1.84 to 1.87 Å", "Bader_charge_e": 1.91, "shift_from_the_mean_eV": 0.04}, {"share": 0.5, "neighbours": "6 O at 1.94 to 2.08 Å", "Bader_charge_e": 2.0, "shift_from_the_mean_eV": -0.04}]}], "structure_in_r²SCAN": {"shape": "One O lies between the sites, with 1 Si at 1.70 Å, 2 Ga at 1.90 to 2.02 Å and 5 O at 2.22 to 2.42 Å. One Si lies on a 4-fold site of Ga, with 5 O at 1.70 to 1.78 Å. Those two atoms are 1.70 Å apart. The site of Ga that holds Si is of kind 1 of 2, which has 4 O at 1.84 to 1.87 Å in the perfect crystal.", "largest_force_eV_per_Å": 0.03, "triplet_above_the_closed_shell_at_this_structure_and_k_point_eV": 3.19, "nearest_and_most_shifted_atoms": {"columns": "atom, x, y and z (Å from the defect's middle), Bader charge (e), and initial-state shift (eV; Ga 2p, O 1s and Si 2p) from its own site in the perfect crystal, or for one of the defect's own atoms from its reference", "rows": ["O1 -0.476 0.637 -0.297 -1.45 -2.17", "Si2 0.476 -0.637 0.297 +3.22 -0.93", "O3 0.433 -1.099 -1.344 -1.46 -0.81", "O4 1.619 0.564 0.741 -1.46 -0.57", "O5 -0.677 -0.873 1.588 -1.46 -0.40", "O6 1.446 -2.081 0.685 -1.43 -0.24", "Ga7 0.483 2.147 0.348 +1.95 -0.73", "Ga8 0.313 0.726 -2.160 +1.98 -0.26", "O9 0.289 2.520 -1.479 -1.30 -1.13", "O10 -2.870 0.763 -0.119 -1.27 -0.60", "O11 -0.798 2.302 1.750 -1.30 -0.41", "Ga12 -2.820 0.753 -1.936 +1.91 -0.20", "Ga13 -2.692 -0.781 0.987 +1.99 -0.16", "O14 -1.376 0.718 -3.130 -1.30 -0.06", "Ga15 -2.698 2.288 1.019 +1.99 -0.20", "Ga16 0.586 -3.705 0.335 +1.91 -0.11", "O17 0.626 -0.868 -3.979 -1.30 -0.65", "Ga18 0.533 3.875 -2.684 +2.00 -0.76", "O19 0.623 2.389 -4.050 -1.30 -0.86"]}, "references": {"Si_Ga(+1)": "One Si lies on a 4-fold site of Ga, with 4 O at 1.65 to 1.66 Å. The site of Ga that holds Si is of kind 1 of 2, which has 4 O at 1.84 to 1.87 Å in the perfect crystal."}, "primitive_cell_Å": ["0.0000 3.0398 0.0000", "-1.3888 0.0000 5.6410", "6.1283 -1.5199 0.0022"], "supercell_matrix": [[-2, -2, -1], [-4, 1, 0], [1, -1, -2]], "nearest_image_Å": 12.6}, "run_times": ["r²SCAN relaxation in VASP, with core levels and a triplet's single point, 2 runs (170 to 171 atoms): 1,905 to 2,266 s each on 16 vCPUs (AMD EPYC).", "r²SCAN relaxation of the perfect cell in VASP, with core levels (170 atoms): 1,010 s on 16 vCPUs (AMD EPYC).", "r²SCAN single point in VASP, and its Bader charges in critic2, 3 runs (170 to 171 atoms): 608 to 847 s each on 16 vCPUs (AMD EPYC, Intel Xeon).", "r²SCAN single points without a core hole and with each, in VASP, from a semilocal warm-up, 4 runs (170 to 171 atoms): 930 to 2,791 s each on 16 vCPUs (AMD EPYC).", "HSE06 single point without a core hole, in VASP, from a semilocal warm-up, 3 runs (170 to 171 atoms): 2,111 to 3,856 s each on 16 vCPUs (AMD EPYC, Intel Xeon).", "HSE06 single point with a core hole, in VASP, from a semilocal warm-up, 9 runs (170 to 171 atoms): 2,048 to 3,415 s each on 16 vCPUs (AMD EPYC, Intel Xeon).", "PBEsol single points without a core hole and with each, in VASP, from a semilocal warm-up, 4 runs (170 to 171 atoms): 570 to 889 s each on 16 vCPUs (AMD EPYC).", "PBEsol single point without a core hole, in VASP, from a semilocal warm-up (170 atoms): 371 s on 16 vCPUs (AMD EPYC)."]}